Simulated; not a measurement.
{"formula": "TiV2Ga", "space_group": "Ama2", "property": "Bader charges", "method": {"name": "r²SCAN, with Bader's analysis of the density", "program": "our DFT code", "known_error": "In our tests on over 100 crystals, our DFT code's and VASP's mean charges of an element differed by 0.01 e in the median, and by about 0.3 e at most, in perchlorates, where our DFT code's match a calculation with all the electrons."}, "notes": ["Sites are numbered by element in the order of the structure's list, and are given only where an element's atoms differ by 0.05 e or more.", "A Bader charge is not an oxidation state: in a salt it's usually smaller, and in an alloy it also counts how the atoms share the space.", "Our own script averages the atoms' charges, and gives any maximum of the density on a bond between two like atoms of a non-metal or metalloid to those atoms.", "Electrons between the atoms, as in an electride, count as an atom's unless the density has a maximum there.", "The remaining notes are on the crystal's structure and ground state.", "r²SCAN can give a metal moments that are too large, or that the real one lacks, and can choose the wrong order."], "caution": "The crystal's structure or ground state is in some doubt; see the notes after the results.", "values": {"mean_charges_e": {"Ti": 0.91, "V": 0.23, "Ga": -1.37}, "charges_of_unlike_sites_e": {"V1": 0.29, "V2": 0.16}, "mean_basin_volumes_Å3": {"Ti": 11.7, "V": 13.9, "Ga": 19.6}}, "structure": {"cell": {"a": 4.871, "b": 6.969, "c": 6.968}, "sites": [["Ti", "4b", 0.25, 0.129, 0], ["V", "4a", 0, 0, 0.3784], ["V", "4b", 0.25, 0.3786, 0.2544], ["Ga", "4b", 0.25, 0.2476, 0.6262]], "relaxed_in": "r²SCAN", "starting_structure": "a calculated one from the Open Quantum Materials Database"}, "ground_state": {"method": "r²SCAN", "program": "our DFT code", "energy_above_hull_meV_per_atom": 44, "magnetic_order": "antiferromagnetic"}, "notes_on_the_results": {"notes": ["The remaining notes are on the crystal's structure and ground state.", "In its magnetic order, a distortion strains the crystal by up to 1.6% and shifts atoms by up to 0.05 Å, which is averaged out in the structure that is given."]}, "run_times": {"this_property": ["Our DFT code, r²SCAN single point with Bader charges (16 atoms, 396 k-points, spin-polarised): 2.1 min on 16 vCPUs (Intel Xeon)."]}}